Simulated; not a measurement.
{"formula": "Mn2Pd3Ge", "space_group": "C2/m", "property": "relaxed structure and formation energy", "method": {"name": "r²SCAN", "program": "dft", "known_error": "On magnetic metals in our tests, it missed measured formation enthalpies by 0.08 eV per atom and volumes by 2% on average. Its competing phases and elements may have used any of our builds. Put on one zero, their energies agreed within 0.13 meV per atom in nine of ten, but about one magnetic run in fifty ended in another state."}, "notes": ["A learned potential took the relaxation's first steps, and DFT finished it. No distortion of lower symmetry was looked for, except any that an order of spins or orbitals brings, so the crystal may be unstable against one.", "The hull is built from a list of measured and predicted phases of these elements, in the same method. Most of those were relaxed by a learned potential and then loosely by DFT, which in a few left the potential's cell as it was.", "In our tests the cohesive energies of 22 transition metals missed by 0.4 eV per atom on average, and a compound carries its elements' errors in proportion.", "The states at the Fermi level are averaged over about 0.1 eV.", "A label such as Mn1 counts that element's sites, in the structure's order.", "r²SCAN can give a metal moments that are too large, or that the real one lacks, and can choose the wrong order.", "r²SCAN's large moments on Mn made several metals' volumes over 5% too large in our tests."], "caution": "Some of these results are doubtful; see the notes after them.", "values": {"formation_energy_eV_per_atom": -0.451, "energy_above_hull_meV_per_atom": 56, "cohesive_energy_eV_per_atom": 4.22, "band_gap_eV": 0.0, "states_at_fermi_level_per_eV_per_atom": 0.46, "unenhanced_sommerfeld_coefficient_mJ_per_K2_per_mol_of_atoms": 1.08, "density_g_per_cm3": 9.37, "volume_Å3_per_atom": 14.82, "magnetic_order": "antiferromagnetic", "kind_of_order_is_decided_in_this_method": true, "net_moment_μB_per_formula_unit": 0.0, "dimensions_of_bonding": 3, "is_polar": false, "nearest_neighbours_Å": {"Pd–Ge": 2.65, "Mn–Pd": 2.67}, "neighbours": {"Mn1": "8 Pd (4 at 2.70 and 4 at 2.71 Å) and 4 Ge at 2.92 Å [cuboctahedron]", "Mn2": "8 Pd (2 at 2.67, 4 at 2.72 and 2 at 2.73 Å) and 4 Mn at 2.87 Å [cuboctahedron]", "Mn3": "8 Pd at 2.67 to 2.73 Å, 2 Mn at 2.87 Å and 2 Ge at 2.96 Å [cuboctahedron]", "Pd1": "3 Ge (2 at 2.68 and 1 at 2.72 Å), 5 Mn (1 at 2.69, 1 at 2.70 and 3 at 2.73 Å) and 4 Pd (2 at 2.90 and 2 at 2.92 Å) [cuboctahedron]", "Pd2": "7 Mn (4 at 2.67, 1 at 2.69 and 2 at 2.72 Å), 1 Ge at 2.71 Å and 4 Pd (2 at 2.90 and 2 at 2.92 Å) [cuboctahedron]", "Pd3": "4 Ge (2 at 2.65, 1 at 2.72 and 1 at 2.74 Å), 4 Mn (1 at 2.70, 2 at 2.71 and 1 at 2.72 Å) and 4 Pd (2 at 2.92 and 2 at 2.96 Å)", "Ge": "8 Pd at 2.65 to 2.74 Å and 4 Mn (2 at 2.92 and 2 at 2.96 Å) [cuboctahedron]"}, "lowest_mixture_of_other_formulas": [{"formula": "MnPd", "space_group": "P4/mmm", "share_of_atoms": 0.5, "formation_energy_eV_per_atom": -0.544, "structure_is_from": "the Materials Project"}, {"formula": "MnPd3Ge2", "space_group": "Pnma", "share_of_atoms": 0.5, "formation_energy_eV_per_atom": -0.468, "structure_is_from": "the Materials Project"}], "energy_above_that_mixture_meV_per_atom": 56}, "structure": {"cell": {"a": 8.072, "b": 4.109, "c": 10.867, "beta": 99.41}, "sites": [["Mn", "2a", 0, 0, 0], ["Mn", "2c", 0, 0, 0.5], ["Mn", "4i", 0.3388, 0, 0.3385], ["Pd", "4i", 0.0079, 0, 0.2498], ["Pd", "4i", 0.3297, 0, 0.5848], ["Pd", "4i", 0.3329, 0, 0.0871], ["Ge", "4i", 0.3292, 0, 0.8343]], "relaxed_in": "r²SCAN", "before_relaxation": {"source": "a guess, made by putting other elements into another crystal's structure, and relaxing or resizing it with learned potentials", "space_group": "P-3m1", "cell": {"a": 4.384, "c": 10.755}, "sites": [["Mn", "1a", 0, 0, 0], ["Mn", "1b", 0, 0, 0.5], ["Mn", "2d", "1/3", "2/3", 0.1623], ["Pd", "2c", 0, 0, 0.253], ["Pd", "2d", "1/3", "2/3", 0.4141], ["Pd", "2d", "1/3", "2/3", 0.9104], ["Ge", "2d", "1/3", "2/3", 0.6659]]}}, "notes_on_the_results": {"notes": ["The crystal's relaxation began in space group P-3m1 with 12 atoms in the primitive cell, and didn't keep that symmetry.", "The formation energy is relative to antiferromagnetic δ-Mn (lower in r²SCAN than its usual form), fcc Pd (ferromagnetic in r²SCAN, unlike the real metal; the moments lower that metal by about 10 meV per Pd atom) and diamond Ge.", "Another structure of this formula, one built by analogy with a form of Mn₂Pd₃Sn, in space group P-3m1, lies 3 meV per atom above the crystal, which counts as a tie, and has nearly the same volume.", "Against the structure on which the magnetic orders were first compared, the lowest one's relaxation strains the crystal by up to 11.6% and shifts atoms by up to 0.06 Å."]}, "run_times": {"relaxation_and_ground_state": ["The learned potential PET-OMat, first guess at the structure, which DFT may not use (12 atoms): 6 s on 4 vCPUs (AMD EPYC).", "r²SCAN single point, 8 runs (12 atoms, spin-polarised): from 21 s to 53 s (both of those: 243 k-points, light settings) on 4 vCPUs (Intel Xeon), summing to 3.9 min.", "r²SCAN single point, 13 runs (spin-polarised): from 20 s (12 atoms, 605 k-points) to 93 s (24 atoms, 270 k-points) on 16 vCPUs (Intel Xeon), summing to 8.4 min.", "r²SCAN relaxation, 6 runs (spin-polarised): from 21 s (12 atoms, 243 k-points, 4 steps) to 3.5 min (24 atoms, 120 k-points, 11 steps) on 16 vCPUs, summing to 6.5 min.", "r²SCAN single point with band energies (24 atoms, 252 k-points, bands at 193 k-points, spin-polarised): 2.4 min on 16 vCPUs (Intel Xeon).", "Together these used 4.9 vCPU-hours."]}}